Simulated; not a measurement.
{"material": "PdSn₃ on Ge(001)", "family": "metallic compounds on silicon and germanium", "design": {"semiconductor": "Ge", "face": "(001)", "contact": "PdSn3"}, "name": "PdSn₃ on Ge(001)", "semiconductor": "Ge", "semiconductor_face": "(001)", "contact": "PdSn3", "contact_structure": "relaxed from COD 1536193", "contact_space_group": "Cmce", "spin": "none, so any magnetic order is left out", "terminating_element": null, "segregated_element": null, "method": "Periodic cells of alternating semiconductor and contact, each with two interfaces and its own orientation of the contact, which takes the strain. The learned potential PET-MAD chose each cell's endings and arrangement. Our DFT code then relaxed all but the semiconductor's middle in r²SCAN (PAW, 480 eV). A barrier joins r²SCAN's Fermi level to the bulk's HSE06 band edges through the electrostatic potential in that middle, with spin–orbit coupling in the valence edge. It and the interface energy are means of the cell's two interfaces. The interface energy is against the bulk semiconductor and the strained contact, whose strain energy is the learned potential's, at the chemical potentials given, which are in the middle of any range that is left free, and against the pure element for any added atoms. That with no reservoir has each cell at the potentials that favour it least, of those that the two crystals allow. A relaxation has settled once its forces are under 0.12 eV/Å and the next step promises under 0.03 eV, or once they are under 0.35 eV/Å and two steps have gained under 0.03 eV.", "check_against_measurements": {"summary": "This method failed its comparison with measurements on such contacts. Against published barriers of 12 compound contacts on Si and Ge, half of them sputtered nitrides and most with one reading, it was 0.30 eV off (root mean square). The difference between two contacts was 0.36 eV off, which is worse than the 0.26 eV of predicting none, and had the right sign in only 7 of 18 pairs that differ by 0.2 eV or more. Three of the nitrides, including the worst miss, had an amorphous layer at the interface, which the calculation lacks, but it fails without them too. SiGe and interface energies are unchecked. So these values are this method's, and aren't known to be a real contact's.", "properties": {}}, "known_limit": "In the comparison with measurements, six of the seven contacts on Ge whose electron barriers were calculated under 0.35 eV measure 0.49 to 0.60 eV. So a low calculated electron barrier on Ge, or a high one for holes, is probably not a real contact's.", "notes": ["with one cell, the barrier is that of the arrangement found, and another search could give a different one", "every interface is clean and at 0 K; the search lets the outer 3 to 4 Å of each crystal mix, which for a reactive metal can take up most or all of the contact, as that may be only 11 Å thick", "the search is short and can miss the lowest arrangement, and the barriers have no image lowering or band bending", "the k-mesh is shifted to leave out the zone's centre, so states at a band's very edge aren't sampled; a negative barrier means that the Fermi level lies in the band, and its size is rough", "VASP supplied the band edges' small steps from the k-mesh to the true extrema, and the spin–orbit shift"], "electron_barrier_eV": 0.57, "hole_barrier_eV": 0.08, "hse06_band_gap_eV": 0.65, "interface_energy_J_per_m2": 0.61, "interface_energy_with_no_reservoir_J_per_m2": 0.73, "values_are": "means over the cells", "cells_without_a_result": 0, "barrier_standard_error_eV": 0.14, "barrier_standard_error_is": "from the 0.14 eV by which such a contact's cells usually scatter", "chemical_potentials_against_the_elements_eV": {"Ge": 0.0, "Pd": -0.6, "Sn": -0.2}, "cells": [{"contact_face": "(100)", "contact_strains_percent": [-2.1, -2.9], "area_angstrom2": 80.5, "formula": "Ge90Pd17Sn45", "electron_barrier_eV": 0.57, "hole_barrier_eV": 0.08, "interface_energy_J_per_m2": 0.61, "k_mesh": [4, 4, 1], "largest_force_eV_per_angstrom": 0.102, "relaxation_settled": true, "thickest_mixed_layer_angstrom": 0.0, "contact_atoms": 62, "contact_atoms_over_3.6_angstrom_from_the_semiconductors": 48, "structure_from_the_learned_potential": {"lattice_angstrom": [[4.013, 8.027, 0.0], [-8.027, 4.013, 0.0], [-1.679, -1.284, 43.59]], "species": ["Sn", "Sn", "Sn", "Sn", "Sn", "Sn", "Sn", "Sn", "Pd", "Pd", "Pd", "Pd", "Sn", "Sn", "Sn", "Sn", "Sn", "Sn", "Pd", "Sn", "Ge", "Ge", "Ge", "Ge", "Ge", "Ge", "Ge", "Ge", "Ge", "Ge", "Ge", "Ge", "Ge", "Ge", "Ge", "Ge", "Ge", "Ge", "Ge", "Ge", "Ge", "Ge", "Ge", "Ge", "Ge", "Ge", "Ge", "Ge", "Ge", "Ge", "Ge", "Ge", "Ge", "Ge", "Ge", "Ge", "Ge", "Ge", "Ge", "Ge", "Ge", "Ge", "Ge", "Ge", "Ge", "Ge", "Ge", "Ge", "Ge", "Ge", "Ge", "Ge", "Ge", "Ge", "Ge", "Ge", "Ge", "Ge", "Ge", "Ge", "Ge", "Ge", "Ge", "Ge", "Ge", "Ge", "Ge", "Ge", "Ge", "Ge", "Ge", "Ge", "Ge", "Ge", "Ge", "Ge", "Ge", "Ge", "Ge", "Ge", "Ge", "Ge", "Ge", "Ge", "Ge", "Ge", "Ge", "Ge", "Ge", "Ge", "Sn", "Sn", "Sn", "Sn", "Sn", "Sn", "Pd", "Pd", "Pd", "Pd", "Sn", "Sn", "Sn", "Sn", "Sn", "Sn", "Sn", "Sn", "Pd", "Pd", "Pd", "Pd", "Sn", "Sn", "Sn", "Sn", "Sn", "Sn", "Sn", "Sn", "Sn", "Sn", "Sn", "Sn", "Sn", "Sn", "Sn", "Sn", "Pd", "Pd", "Pd", "Pd"], "cartesian_positions_angstrom": [[-1.986, 3.586, -16.905], [-4.136, 6.289, -16.851], [1.906, 8.22, -16.825], [-6.73, 4.17, -16.79], [-0.655, 9.548, -16.745], [-0.728, 6.199, -16.665], [-4.007, 9.608, -16.604], [1.283, 3.557, -16.448], [-4.303, 3.925, -15.458], [-0.432, 1.752, -15.414], [1.671, 5.984, -15.266], [-2.36, 7.961, -15.094], [-3.45, 5.87, -13.733], [-2.212, 3.041, -13.756], [-1.448, 10.176, -13.684], [-4.805, 8.554, -13.541], [-0.283, 6.873, -13.536], [-6.552, 5.183, -13.565], [0.497, 3.88, -13.555], [2.524, 7.999, -13.471], [-4.106, 10.31, -11.593], [0.118, 2.624, -11.355], [-4.01, 2.75, -11.343], [0.025, 5.292, -11.32], [-3.999, 5.299, -11.176], [-2.075, 10.138, -10.063], [2.033, 5.97, -10.025], [-1.974, 2.097, -10.029], [-1.962, 5.859, -9.925], [-5.987, 6.066, -9.896], [-1.993, 8.034, -8.68], [1.977, 8.039, -8.661], [-6.11, 4.031, -8.501], [-5.912, 8.063, -8.481], [-1.98, 3.961, -8.401], [-0.008, 8.05, -7.192], [3.927, 8.037, -7.113], [-3.918, 8.031, -7.103], [-4.058, 4.004, -7.087], [0.07, 4.009, -7.066], [-0.011, 10.019, -5.689], [-4.006, 6.021, -5.678], [-4.01, 10.042, -5.684], [0.0, 2.001, -5.666], [0.006, 6.052, -5.701], [2.007, 6.02, -4.257], [-2.007, 2.007, -4.257], [-2.007, 6.02, -4.257], [-2.007, 10.033, -4.257], [-6.02, 6.02, -4.257], [2.007, 8.027, -2.838], [-2.007, 4.013, -2.838], [-2.007, 8.027, -2.838], [-6.02, 4.013, -2.838], [-6.02, 8.027, -2.838], [-4.013, 8.027, -1.419], [0.0, 0.0, -1.419], [0.0, 4.013, -1.419], [0.0, 8.027, -1.419], [-4.013, 4.013, -1.419], [-4.013, 10.033, 0.0], [0.0, 2.007, 0.0], [0.0, 6.02, 0.0], [0.0, 10.033, 0.0], [-4.013, 6.02, 0.0], [-2.007, 6.02, 1.419], [-2.007, 10.033, 1.419], [-6.02, 6.02, 1.419], [2.007, 6.02, 1.419], [-2.007, 2.007, 1.419], [-2.007, 8.027, 2.838], [-6.02, 4.013, 2.838], [-6.02, 8.027, 2.838], [2.007, 8.027, 2.838], [-2.007, 4.013, 2.838], [0.0, 4.013, 4.257], [0.0, 8.027, 4.257], [-4.013, 4.013, 4.257], [-4.013, 8.027, 4.257], [0.0, 0.0, 4.257], [-0.013, 6.02, 5.698], [-0.008, 10.031, 5.678], [-4.0, 6.013, 5.68], [-4.024, 10.037, 5.669], [-0.001, 2.01, 5.685], [-2.027, 10.023, 7.09], [-6.004, 6.012, 7.092], [2.01, 6.044, 7.107], [-2.019, 1.996, 7.107], [-2.019, 6.01, 7.146], [-5.923, 8.035, 8.488], [-6.092, 3.995, 8.506], [-2.037, 3.974, 8.554], [-2.008, 8.05, 8.559], [1.974, 8.037, 8.572], [0.088, 3.962, 9.83], [-4.123, 3.951, 9.944], [3.977, 8.019, 10.006], [-0.031, 8.047, 10.025], [-3.978, 8.106, 10.036], [-0.018, 5.927, 11.27], [-4.036, 6.0, 11.319], [0.089, 2.035, 11.365], [-0.11, 10.03, 11.537], [-4.033, 10.113, 11.577], [-2.023, 5.268, 12.502], [-1.962, 2.731, 12.547], [1.838, 5.933, 12.837], [-5.92, 6.024, 12.864], [-2.083, 10.069, 13.144], [1.555, 3.906, 14.715], [-5.421, 4.16, 14.751], [-3.094, 8.226, 14.871], [-1.513, 5.38, 15.07], [1.34, 7.348, 15.083], [-1.494, 2.019, 15.082], [-7.149, 5.706, 16.441], [-3.128, 3.727, 16.47], [-5.125, 9.51, 16.494], [-1.008, 7.529, 16.562], [3.254, 7.932, 17.716], [0.616, 9.339, 17.776], [-2.695, 9.337, 17.774], [-5.498, 3.94, 17.847], [-5.401, 7.246, 17.958], [-0.743, 3.317, 17.99], [0.62, 5.894, 18.023], [-2.815, 5.977, 18.032], [-5.044, 9.63, 19.448], [-3.073, 3.588, 19.446], [-1.077, 7.642, 19.459], [-7.081, 5.593, 19.445], [-0.682, 9.937, 20.923], [1.337, 3.902, 20.952], [-1.442, 5.305, 20.968], [-3.458, 11.332, 20.937], [-3.378, 8.017, 20.937], [-1.378, 1.975, 20.948], [1.268, 7.244, 20.927], [-4.767, 5.215, 20.946], [-1.744, 6.201, 23.857], [-7.752, 4.225, 23.784], [-3.677, 8.895, 23.806], [-1.633, 2.894, 23.837], [-6.369, 7.013, 23.852], [-0.358, 8.989, 23.752], [-4.417, 4.312, 23.794], [1.583, 6.275, 23.797], [-4.061, 6.619, 25.399], [1.975, 8.598, 25.262], [-2.054, 10.613, 25.241], [-0.039, 4.573, 25.361]]}, "structure_relaxed_in_r2scan": {"lattice_angstrom": [[4.013, 8.027, 0.0], [-8.027, 4.013, 0.0], [-1.614, -1.226, 43.667]], "species": ["Sn", "Sn", "Sn", "Sn", "Sn", "Sn", "Sn", "Sn", "Pd", "Pd", "Pd", "Pd", "Sn", "Sn", "Sn", "Sn", "Sn", "Sn", "Pd", "Sn", "Ge", "Ge", "Ge", "Ge", "Ge", "Ge", "Ge", "Ge", "Ge", "Ge", "Ge", "Ge", "Ge", "Ge", "Ge", "Ge", "Ge", "Ge", "Ge", "Ge", "Ge", "Ge", "Ge", "Ge", "Ge", "Ge", "Ge", "Ge", "Ge", "Ge", "Ge", "Ge", "Ge", "Ge", "Ge", "Ge", "Ge", "Ge", "Ge", "Ge", "Ge", "Ge", "Ge", "Ge", "Ge", "Ge", "Ge", "Ge", "Ge", "Ge", "Ge", "Ge", "Ge", "Ge", "Ge", "Ge", "Ge", "Ge", "Ge", "Ge", "Ge", "Ge", "Ge", "Ge", "Ge", "Ge", "Ge", "Ge", "Ge", "Ge", "Ge", "Ge", "Ge", "Ge", "Ge", "Ge", "Ge", "Ge", "Ge", "Ge", "Ge", "Ge", "Ge", "Ge", "Ge", "Ge", "Ge", "Ge", "Ge", "Ge", "Sn", "Sn", "Sn", "Sn", "Sn", "Sn", "Pd", "Pd", "Pd", "Pd", "Sn", "Sn", "Sn", "Sn", "Sn", "Sn", "Sn", "Sn", "Pd", "Pd", "Pd", "Pd", "Sn", "Sn", "Sn", "Sn", "Sn", "Sn", "Sn", "Sn", "Sn", "Sn", "Sn", "Sn", "Sn", "Sn", "Sn", "Sn", "Pd", "Pd", "Pd", "Pd"], "cartesian_positions_angstrom": [[-2.047, 3.559, -16.841], [-4.219, 6.24, -16.804], [1.847, 8.19, -16.778], [-6.794, 4.137, -16.717], [-0.72, 9.507, -16.702], [-0.774, 6.157, -16.63], [-4.085, 9.604, -16.663], [1.214, 3.506, -16.47], [-4.385, 3.863, -15.385], [-0.496, 1.726, -15.362], [1.614, 5.934, -15.242], [-2.51, 7.901, -15.163], [-3.451, 5.821, -13.691], [-2.229, 3.02, -13.673], [-1.496, 10.05, -13.619], [-4.857, 8.492, -13.542], [-0.324, 6.934, -13.476], [-6.599, 5.18, -13.47], [0.473, 3.835, -13.49], [2.513, 7.934, -13.458], [-4.041, 10.243, -11.611], [0.097, 2.732, -11.238], [-3.985, 2.744, -11.294], [0.035, 5.31, -11.259], [-3.993, 5.28, -11.129], [-2.051, 10.121, -10.02], [2.072, 5.988, -10.016], [-1.974, 2.105, -9.973], [-1.957, 5.894, -9.896], [-5.99, 6.052, -9.886], [-1.988, 8.036, -8.628], [1.999, 8.038, -8.627], [-6.1, 4.024, -8.481], [-5.899, 8.062, -8.481], [-1.977, 3.986, -8.38], [0.007, 8.049, -7.166], [3.946, 8.037, -7.092], [-3.924, 8.038, -7.08], [-4.05, 4.011, -7.075], [0.079, 4.013, -7.07], [-0.008, 10.022, -5.683], [-4.008, 6.024, -5.671], [-4.008, 10.044, -5.671], [0.003, 2.008, -5.664], [0.01, 6.045, -5.694], [2.007, 6.02, -4.257], [-2.007, 2.007, -4.257], [-2.007, 6.02, -4.257], [-2.007, 10.033, -4.257], [-6.02, 6.02, -4.257], [2.007, 8.027, -2.838], [-2.007, 4.013, -2.838], [-2.007, 8.027, -2.838], [-6.02, 4.013, -2.838], [-6.02, 8.027, -2.838], [-4.013, 8.027, -1.419], [0.0, 0.0, -1.419], [0.0, 4.013, -1.419], [0.0, 8.027, -1.419], [-4.013, 4.013, -1.419], [-4.013, 10.033, 0.0], [0.0, 2.007, 0.0], [0.0, 6.02, 0.0], [0.0, 10.033, 0.0], [-4.013, 6.02, 0.0], [-2.007, 6.02, 1.419], [-2.007, 10.033, 1.419], [-6.02, 6.02, 1.419], [2.007, 6.02, 1.419], [-2.007, 2.007, 1.419], [-2.007, 8.027, 2.838], [-6.02, 4.013, 2.838], [-6.02, 8.027, 2.838], [2.007, 8.027, 2.838], [-2.007, 4.013, 2.838], [0.0, 4.013, 4.257], [0.0, 8.027, 4.257], [-4.013, 4.013, 4.257], [-4.013, 8.027, 4.257], [0.0, 0.0, 4.257], [-0.003, 6.018, 5.694], [0.003, 10.029, 5.669], [-3.987, 6.01, 5.676], [-4.015, 10.036, 5.661], [0.013, 2.007, 5.678], [-2.014, 10.017, 7.069], [-5.988, 6.001, 7.082], [2.023, 6.036, 7.092], [-2.003, 1.984, 7.085], [-2.005, 6.006, 7.143], [-5.906, 8.025, 8.464], [-6.064, 3.979, 8.488], [-2.009, 3.953, 8.532], [-1.997, 8.051, 8.538], [1.998, 8.029, 8.545], [0.116, 3.948, 9.806], [-4.088, 3.916, 9.907], [4.0, 8.01, 9.969], [-0.008, 8.038, 9.981], [-3.964, 8.094, 10.008], [0.03, 5.923, 11.224], [-3.97, 5.964, 11.25], [0.128, 2.016, 11.332], [-0.068, 10.004, 11.501], [-4.03, 10.104, 11.539], [-1.958, 5.197, 12.409], [-1.917, 2.692, 12.521], [1.839, 5.927, 12.83], [-5.847, 5.968, 12.782], [-2.066, 10.087, 13.097], [1.729, 3.853, 14.602], [-5.405, 4.17, 14.719], [-3.204, 8.323, 14.819], [-2.048, 5.64, 14.972], [1.295, 7.372, 15.03], [-1.531, 2.029, 15.06], [-7.14, 5.774, 16.366], [-3.149, 3.723, 16.457], [-5.153, 9.54, 16.459], [-1.03, 7.561, 16.53], [3.238, 7.968, 17.648], [0.619, 9.345, 17.78], [-2.716, 9.375, 17.737], [-5.547, 3.967, 17.793], [-5.396, 7.263, 17.95], [-0.759, 3.359, 17.934], [0.594, 5.904, 17.933], [-2.828, 6.006, 18.056], [-5.052, 9.63, 19.392], [-3.106, 3.615, 19.397], [-1.051, 7.659, 19.414], [-7.151, 5.657, 19.378], [-0.654, 9.94, 20.943], [1.34, 3.913, 20.953], [-1.502, 5.357, 20.981], [-3.509, 11.386, 20.906], [-3.368, 8.061, 20.938], [-1.403, 2.044, 20.957], [1.26, 7.2, 20.925], [-4.829, 5.212, 20.93], [-1.757, 6.181, 23.931], [-7.765, 4.181, 23.854], [-3.62, 8.891, 23.879], [-1.59, 2.89, 23.915], [-6.358, 7.046, 23.9], [-0.341, 9.024, 23.842], [-4.462, 4.36, 23.856], [1.578, 6.317, 23.869], [-4.056, 6.64, 25.492], [1.975, 8.617, 25.383], [-2.034, 10.64, 25.385], [-0.03, 4.612, 25.444]]}}], "notes_on_the_results": {"notes": ["the search could add or remove atoms at the chemical potentials given, as if from a reservoir, and the interface energy includes what that gained; had the two crystals been their only source, with pure elements left over, the same cells would give 0.73 J/m², or less if those elements reacted in turn"]}, "run_times": ["structure search with the learned potential PET-MAD (152 atoms): 767 s on 16 vCPUs (AMD EPYC).", "r²SCAN relaxation in our DFT code (152 atoms): 615 s on 16 vCPUs (AMD EPYC).", "r²SCAN single point in our DFT code (152 atoms): 713 s on 60 vCPUs (AMD EPYC)."]}